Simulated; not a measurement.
{"formula": "IrCuZn4", "space_group": "Cmcm", "property": "Mössbauer parameters", "of": {"nucleus": "193Ir"}, "method": {"name": "r²SCAN", "program": "dft", "known_error": "These runs use's own PAW data, which differ from the ground state's."}, "notes": ["Spin–orbit coupling is left out, which can move the gradients at and beside Ir. In our tests it moved some heavy elements' by next to nothing, and Bi's in Bi₂Se₃ by over half."], "caution": "The crystal's structure or ground state is in some doubt; see the notes after the results.", "values": {"sites": {"Ir": {"isomer_shift_mm_per_s": -1.05, "quadrupole_splitting_mm_per_s": -0.55, "Vzz_1e21_V_per_m2": -3.34, "asymmetry": 0.65, "Vzz_axis": "along c"}}}, "structure": {"cell": {"a": 4.125, "b": 9.4, "c": 8.202}, "sites": [["Ir", "4c", 0, 0.1684, 0.25], ["Cu", "4c", 0, 0.8483, 0.25], ["Zn", "4a", 0, 0, 0], ["Zn", "4c", 0, 0.4853, 0.25], ["Zn", "8f", 0, 0.3255, 0.5224]], "relaxed_in": "r²SCAN", "starting_structure": "a calculated one from the Alexandria database"}, "ground_state": {"method": "r²SCAN", "program": "dft", "energy_above_hull_meV_per_atom": 45, "magnetic_order": "none"}, "notes_on_the_results": {"notes": ["The parameters are for atoms at rest. Velocities are for the γ ray of 73 keV. The splitting has the sign of eQVzz, for the ground level's tabulated quadrupole moment Q of +751 mb (Stone, IAEA, INDC(NDS)-0833, 2021).", "At Ir, a coarser mesh of k-points changes the quadrupole splitting by 0.05 mm/s.", "By Löwdin's projections in the DFT code, Ir's d orbitals hold 8.59 electrons, and dxy + dx²−y² − (dxz + dyz)/2 − dz² is +0.03, with z along the axis of Vzz. These counts move charge from anions to cations, so they compare only between sites with like neighbours, and to about 0.03 electron. A positive imbalance makes Vzz more positive, but uneven p orbitals, which aren't counted, often outweigh it.", "The isomer shift is against Ir metal, from the density at the nucleus by a straight line that is fitted to the measured shifts of 7 sites. So few sites make the known error itself unsure, and five of them are complex ions, which we calculated in salts of our own choice.", "The remaining notes are on the crystal's structure and ground state.", "The crystal's relaxation moved far from the starting structure."]}, "run_times": {"this_property": ["r²SCAN single point with electric field gradients (12 atoms, 1,176 k-points): 83 s on 4 vCPUs (Intel Xeon).", "r²SCAN single point with electric field gradients on a coarser k-mesh as a check (12 atoms, 576 k-points): 59 s on 4 vCPUs (Intel Xeon).", "r²SCAN single point (12 atoms, 576 k-points): 14 s on 16 vCPUs (AMD EPYC).", "Together these used 13 vCPU-minutes."]}}